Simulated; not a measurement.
{"formula": "CaNi3AlB", "space_group": "P6/mmm", "property": "relaxed structure and formation energy", "method": {"name": "r²SCAN", "program": "dft", "known_error": "On alloys and other crystals with few anions or none in our tests, it missed measured formation enthalpies by 0.05 eV per atom and volumes by 1.5% on average. Its competing phases and elements may have used any of our builds. Put on one zero, their energies agreed within 0.13 meV per atom in nine of ten, but about one magnetic run in fifty ended in another state."}, "notes": ["A learned potential took the relaxation's first steps, and DFT finished it. No distortion of lower symmetry was looked for, except any that an order of spins or orbitals brings, so the crystal may be unstable against one.", "The hull is built from a list of measured and predicted phases of these elements, in the same method. Most of those were relaxed by a learned potential and then loosely by DFT, which in a few left the potential's cell as it was.", "In our tests the cohesive energies of 22 transition metals missed by 0.4 eV per atom on average, and a compound carries its elements' errors in proportion.", "The states at the Fermi level are averaged over about 0.1 eV.", "A label such as Ca1 counts that element's sites, in the structure's order.", "Our list of phases has no other structure of this formula, so none was compared."], "structure": {"cell": {"a": 5.209, "c": 6.61}, "sites": [["Ca", "1a", 0, 0, 0], ["Ca", "1b", 0, 0, 0.5], ["Ni", "6i", 0.5, 0, 0.3003], ["Al", "2c", "1/3", "2/3", 0], ["B", "2d", "1/3", "2/3", 0.5]], "relaxed_in": "r²SCAN", "before_relaxation": {"source": "a calculated one, made by putting other elements into a structure from the Materials Project or the Crystallography Open Database and relaxing it with the learned potential PET-OMat", "space_group": "P6/mmm", "cell": {"a": 5.23, "c": 6.661}, "sites": [["Ca", "1a", 0, 0, 0], ["Ca", "1b", 0, 0, 0.5], ["Ni", "6i", 0.5, 0, 0.2991], ["Al", "2c", "1/3", "2/3", 0], ["B", "2d", "1/3", "2/3", 0.5]]}}, "values": {"formation_energy_eV_per_atom": -0.51, "energy_above_hull_meV_per_atom": 0, "cohesive_energy_eV_per_atom": 4.81, "band_gap_eV": 0.0, "states_at_fermi_level_per_eV_per_atom": 0.41, "unenhanced_sommerfeld_coefficient_mJ_per_K2_per_mol_of_atoms": 0.98, "density_g_per_cm3": 5.43, "volume_Å3_per_atom": 12.94, "magnetic_order": "none", "dimensions_of_bonding": 3, "is_polar": false, "nearest_neighbours_Å": {"Ni–B": 2.0, "Ni–Al": 2.49, "Ca–Ni": 2.92, "Ca–Al": 3.01}, "neighbours": {"Ca1": "6 Al at 3.01 Å, 12 Ni at 3.27 Å and 2 Ca at 3.31 Å", "Ca2": "12 Ni at 2.92 Å, 6 B at 3.01 Å and 2 Ca at 3.31 Å", "Ni": "2 B at 2.00 Å (97° apart), 2 Al at 2.49 Å, 5 Ni (4 at 2.60 and 1 at 2.64 Å) and 4 Ca (2 at 2.92 and 2 at 3.27 Å)", "Al": "6 Ni at 2.49 Å, 3 Ca at 3.01 Å and 3 Al at 3.01 Å", "B": "6 Ni at 2.00 Å and 3 Ca at 3.01 Å"}, "lowest_mixture_of_other_formulas": [{"formula": "Ca3Ni7B2", "space_group": "R-3m", "share_of_atoms": 0.4, "formation_energy_eV_per_atom": -0.316, "structure_is_from": "the Materials Project"}, {"formula": "NiAl", "space_group": "Pm-3m", "share_of_atoms": 0.333, "formation_energy_eV_per_atom": -0.676, "structure_is_from": "the Materials Project"}, {"formula": "CaNi2B2", "space_group": "C2/c", "share_of_atoms": 0.25, "formation_energy_eV_per_atom": -0.413, "structure_is_from": "our own calculations"}, {"formula": "Ca", "share_of_atoms": 0.017}], "energy_above_that_mixture_meV_per_atom": -55}, "notes_on_the_results": {"notes": ["The formation energy is relative to fcc Ca, ferromagnetic fcc Ni, fcc Al and α-rhombohedral B.", "No lower state came from starting with parallel spins. The first, coarse run had moments, which died in the relaxation."]}, "run_times": {"relaxation_and_ground_state": ["The learned potential PET-OMat, first guess at the structure, which DFT may not use (12 atoms): 12 s on 4 vCPUs (AMD EPYC).", "r²SCAN single point, 5 runs (12 atoms): from 10 s (294 k-points, light settings) to 17 s (800 k-points) on 4 vCPUs (AMD EPYC), summing to 73 s.", "r²SCAN relaxation, 3 runs (12 atoms): from 12 s (800 k-points, 6 steps) to 19 s (294 k-points, spin-polarised, 5 steps) on 16 vCPUs (AMD EPYC), summing to 44 s.", "r²SCAN single point with band energies (12 atoms, 384 k-points, bands at 146 k-points): 10 s on 16 vCPUs (AMD EPYC).", "Together these used 20 vCPU-minutes."]}}